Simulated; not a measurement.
{"material": "amorphous SiO₂/largely crystalline HfO₂ with an oxide layer of 75% Li and 25% Pb", "family": "dipole layers between amorphous silica and largely crystalline hafnia", "design": {"dopant": "Li", "codopant": "Pb", "share": 25}, "added_cations_1e14_per_cm2": {"Li": 5.44, "Pb": 1.81}, "method": "Learned potentials made this structure. NEP89 quenched the two films, and PET-MAD relaxed them, and then, with every mass set to 25 u, melted the middle of the stack at 5000 K, held it at 3200 K for 4.5 ps, cooled it to 1400 K in 9 ps and then to 100 K, and relaxed it. r²SCAN at 500 eV (PAW, Γ point, dipole correction) then relaxed it for up to 12 steps, towards 0.12 eV/Å. Atoms tagged 0 stayed where the potentials put them, and those tagged 2 moved as one body. The undoped stacks' and crystalline oxides' values were calculated beforehand in the DFT code, with the same PAW files. A threshold shift is the vacuum step of a blank, which is the same stack with a layer of HfO₂, less this stack's.", "check_against_measurements": "This method missed its check: for six elements, differences between mean shifts were 0.32 V off, where 0.25 was allowed and predicting no change gives 0.44. That supports a large change's direction, and not its size. The other quantities are unchecked. No measured shift was compared for Li. No measured shift was compared for Pb.", "limits": "There is no silicon channel, gate metal or fixed charge, and the layer was put at the interface by hand. The potentials have no explicit long-range electrostatics. PET-MAD's energies favour large dipoles more than r²SCAN's do, so it probably exaggerates differences between layers. The slab's free faces can set its gap. The melt's height is fixed by an assumed volume for each oxide, which the added thickness mostly repeats.", "note": "This is one small glass. Its step scatters from glass to glass by 0.6 to 1.2 V, depending on the layer, so only the mean of many is a prediction. A state's shares are as the DFT code divides it among the atoms, and another division would give other shares.", "zero_of_the_shifts": "The blank only adds HfO₂ to HfO₂, which should shift nothing, yet its vacuum step lies 0.26 ± 0.05 V from that of the stack with no layer, for an unknown cause. So the zero of these shifts is unsure by about that much, and those from the blank were mostly more negative than the measured ones.", "threshold_shift_of_all_cells_V": {"mean": -0.996, "standard_error": 0.079, "cells": 126, "mean_from_the_stack_with_no_layer": -0.726}, "r2SCAN": {"vacuum_step_hafnia_less_silica_eV": -1.125, "slab_gap_eV": 3.857, "highest_filled_state_shares": {"O": 0.76, "Si": 0.01, "Hf": 0.05, "Li": 0.01, "Pb": 0.17}, "lowest_empty_state_shares": {"O": 0.39, "Si": 0.0, "Hf": 0.61, "Li": 0.0, "Pb": 0.0}, "threshold_shift_V": -0.244, "largest_force_left_eV_per_angstrom": 0.088, "dopants": {"Li": {"effective_coordination_number": 2.98, "oxygen_bond_angstrom": 1.947, "share_of_its_oxygens_on_Si": 0.47, "share_of_its_oxygens_on_Hf": 0.59}, "Pb": {"effective_coordination_number": 3.57, "oxygen_bond_angstrom": 2.378, "share_of_its_oxygens_on_Si": 0.12, "share_of_its_oxygens_on_Hf": 0.88}}, "Si_O_Si_bridges": 46, "oxygens_on_one_Si": 5, "O_O_bonds": 0}, "structure_from_the_learned_potentials": {"cell_angstrom": [10.5, 10.5, 28.0], "elements": "O O Si O O O O Si Si O O Si O O O Si O O Si Si Si O O Si O O O Si O O Si Si O O O O O Si Si O O O Si Si O O Si O O Si O O O O O O O O O Si O Si Si O O O O Si Si O O Si Hf O O O Hf Hf O O O Hf O Hf O Hf Hf O O Hf Hf O O O O Hf O O O O Hf Hf O Hf Hf O O O O O O O O O Hf Hf Hf Hf O O O O O Hf O O Hf O O O O Hf O O O Hf Hf O O O Hf O O O O Li Pb Li O Li Li O O Li O Li Pb", "tags": "1000101110101100011011011111001100111011010100010001010111100101000010001122121211112122222221222112121221121122111212221221111111121222112212211111111111111", "positions_angstrom": [[9.793, 2.133, 11.036], [0.514, 7.755, 8.074], [7.578, 5.099, 6.113], [5.448, 2.96, 7.467], [9.648, 2.026, 13.622], [6.96, 9.418, 5.896], [9.975, 7.243, 12.25], [9.055, 2.835, 12.314], [2.585, 0.543, 9.522], [1.35, 4.02, 5.528], [3.171, 9.213, 14.615], [0.034, 3.964, 6.513], [1.12, 1.156, 9.797], [5.394, 7.793, 12.241], [3.249, 5.728, 5.759], [6.077, 6.374, 8.366], [7.47, 6.648, 5.539], [9.894, 6.033, 9.892], [9.805, 0.617, 10.252], [3.808, 7.034, 6.523], [6.082, 1.84, 12.211], [5.039, 3.105, 12.37], [5.039, 7.69, 5.694], [9.353, 8.76, 11.906], [1.099, 5.296, 11.764], [8.13, 0.261, 10.59], [5.85, 1.327, 10.673], [3.945, 3.692, 11.358], [6.71, 7.757, 7.8], [0.316, 5.029, 7.704], [6.688, 0.18, 9.863], [2.565, 1.188, 12.281], [4.504, 6.445, 7.897], [2.979, 3.756, 7.6], [7.488, 2.612, 12.35], [3.138, 0.183, 11.072], [9.265, 4.482, 12.141], [4.164, 3.02, 8.424], [10.079, 5.767, 11.499], [1.087, 0.635, 12.64], [4.05, 3.232, 5.276], [1.991, 6.114, 9.528], [5.555, 2.891, 5.86], [10.397, 0.551, 13.766], [9.461, 0.794, 8.707], [3.743, 1.508, 8.832], [9.966, 0.881, 7.177], [5.924, 9.249, 10.166], [0.534, 10.145, 6.865], [2.902, 4.169, 6.008], [2.411, 9.718, 8.604], [6.268, 6.574, 9.986], [6.595, 4.036, 5.348], [5.932, 0.64, 13.28], [0.008, 2.388, 6.9], [7.868, 8.234, 11.539], [3.597, 5.232, 11.66], [2.608, 2.704, 11.54], [2.532, 7.629, 11.746], [0.559, 6.25, 8.715], [9.084, 4.483, 5.947], [6.373, 7.898, 10.987], [1.488, 8.949, 7.518], [4.44, 3.772, 9.815], [8.576, 0.774, 6.367], [6.12, 1.372, 5.685], [6.996, 5.216, 7.648], [7.029, 0.372, 6.622], [2.355, 6.181, 11.158], [2.605, 8.134, 6.632], [6.599, 0.377, 8.246], [6.583, 7.89, 6.175], [4.528, 0.294, 14.938], [5.25, 9.387, 18.363], [6.488, 5.588, 22.716], [1.569, 0.34, 20.91], [6.825, 2.219, 17.332], [2.68, 9.086, 21.192], [3.317, 3.904, 16.87], [9.345, 3.838, 20.712], [3.388, 1.293, 13.624], [1.978, 5.514, 17.01], [5.992, 9.313, 15.406], [4.161, 3.656, 18.614], [4.045, 2.09, 22.68], [4.043, 7.56, 18.558], [0.093, 0.336, 22.297], [4.099, 0.34, 20.716], [9.294, 2.089, 22.672], [2.682, 2.089, 21.201], [7.93, 5.587, 21.188], [9.292, 5.592, 22.668], [6.489, 9.082, 22.717], [5.953, 4.15, 17.907], [1.236, 2.088, 22.724], [5.344, 0.334, 22.301], [4.096, 3.836, 20.717], [2.822, 9.14, 19.125], [8.173, 7.419, 16.86], [6.815, 3.835, 20.909], [6.804, 8.941, 17.211], [5.343, 7.334, 22.294], [8.476, 5.608, 18.922], [5.343, 3.836, 22.302], [7.931, 2.086, 21.194], [8.262, 3.744, 16.916], [2.852, 7.49, 16.954], [1.566, 3.838, 20.911], [5.555, 1.884, 15.83], [0.485, 0.242, 15.211], [9.343, 7.336, 20.705], [6.816, 0.336, 20.907], [0.802, 4.253, 18.058], [5.786, 7.026, 17.702], [9.515, 3.668, 18.541], [0.091, 3.837, 22.3], [1.656, 9.211, 16.047], [2.68, 5.589, 21.194], [1.235, 5.59, 22.718], [9.347, 0.341, 20.709], [1.606, 5.333, 15.138], [4.094, 7.335, 20.71], [6.488, 2.084, 22.72], [3.843, 0.366, 18.568], [10.431, 1.841, 18.108], [2.804, 2.105, 19.079], [9.348, 0.29, 18.515], [8.108, 9.017, 19.035], [10.246, 9.587, 10.815], [0.256, 6.635, 17.263], [6.083, 5.412, 15.312], [0.091, 7.337, 22.292], [7.784, 0.333, 17.145], [1.562, 7.338, 20.9], [4.046, 9.085, 22.667], [7.93, 9.086, 21.186], [7.048, 5.562, 16.958], [8.082, 2.108, 19.095], [6.814, 7.336, 20.899], [1.237, 9.084, 22.717], [9.477, 7.458, 18.456], [9.295, 9.088, 22.662], [4.044, 5.59, 22.672], [3.252, 5.623, 18.972], [0.024, 9.286, 17.853], [4.791, 3.732, 15.538], [10.138, 6.231, 14.944], [1.88, 8.343, 13.324], [9.334, 9.808, 13.222], [7.188, 9.877, 13.851], [1.58, 2.528, 17.612], [5.291, 1.817, 18.581], [3.211, 0.259, 16.674], [3.904, 8.859, 11.416], [0.751, 8.074, 14.796], [0.981, 2.899, 10.489], [4.605, 7.013, 14.249]]}, "structure_after_r2SCAN": {"cell_angstrom": [10.5, 10.5, 28.0], "elements": "O O Si O O O O Si Si O O Si O O O Si O O Si Si Si O O Si O O O Si O O Si Si O O O O O Si Si O O O Si Si O O Si O O Si O O O O O O O O O Si O Si Si O O O O Si Si O O Si Hf O O O Hf Hf O O O Hf O Hf O Hf Hf O O Hf Hf O O O O Hf O O O O Hf Hf O Hf Hf O O O O O O O O O Hf Hf Hf Hf O O O O O Hf O O Hf O O O O Hf O O O Hf Hf O O O Hf O O O O Li Pb Li O Li Li O O Li O Li Pb", "tags": "1000101110101100011011011111001100111011010100010001010111100101000010001122121211112122222221222112121221121122111212221221111111121222112212211111111111111", "positions_angstrom": [[9.802, 2.172, 11.008], [0.514, 7.755, 8.074], [7.578, 5.099, 6.113], [5.448, 2.96, 7.467], [9.668, 2.074, 13.59], [6.96, 9.418, 5.896], [9.953, 7.284, 12.18], [9.068, 2.877, 12.289], [2.583, 0.55, 9.51], [1.35, 4.02, 5.528], [3.298, 9.243, 14.302], [0.034, 3.964, 6.513], [1.116, 1.171, 9.77], [5.364, 7.86, 12.189], [3.249, 5.728, 5.759], [6.077, 6.374, 8.366], [7.47, 6.648, 5.539], [9.883, 6.047, 9.862], [9.826, 0.65, 10.245], [3.808, 7.034, 6.523], [6.106, 1.914, 12.085], [5.049, 3.159, 12.313], [5.039, 7.69, 5.694], [9.361, 8.811, 11.88], [1.104, 5.379, 11.749], [8.147, 0.303, 10.606], [5.905, 1.462, 10.534], [3.939, 3.753, 11.318], [6.71, 7.757, 7.8], [0.316, 5.029, 7.704], [6.718, 0.227, 9.849], [2.57, 1.265, 12.232], [4.504, 6.445, 7.897], [2.979, 3.756, 7.6], [7.498, 2.679, 12.322], [3.15, 0.233, 11.053], [9.282, 4.516, 12.102], [4.164, 3.02, 8.424], [10.077, 5.802, 11.463], [1.096, 0.695, 12.574], [4.05, 3.232, 5.276], [1.995, 6.089, 9.49], [5.555, 2.891, 5.86], [10.426, 0.603, 13.722], [9.461, 0.794, 8.707], [3.743, 1.508, 8.832], [9.966, 0.881, 7.177], [5.952, 9.306, 10.151], [0.534, 10.145, 6.865], [2.902, 4.169, 6.008], [2.411, 9.718, 8.604], [6.294, 6.61, 9.98], [6.595, 4.036, 5.348], [5.934, 0.619, 13.018], [0.008, 2.388, 6.9], [7.837, 8.326, 11.602], [3.603, 5.292, 11.631], [2.599, 2.771, 11.467], [2.545, 7.705, 11.607], [0.559, 6.25, 8.715], [9.084, 4.483, 5.947], [6.372, 7.946, 10.97], [1.488, 8.949, 7.518], [4.447, 3.822, 9.782], [8.576, 0.774, 6.367], [6.12, 1.372, 5.685], [6.996, 5.216, 7.648], [7.029, 0.372, 6.622], [2.364, 6.232, 11.108], [2.605, 8.134, 6.632], [6.599, 0.377, 8.246], [6.583, 7.89, 6.175], [4.632, 0.28, 14.682], [5.481, 9.427, 17.983], [6.72, 5.633, 22.323], [1.801, 0.385, 20.517], [7.046, 2.247, 16.919], [2.912, 9.132, 20.799], [3.575, 3.941, 16.485], [9.578, 3.883, 20.319], [3.413, 1.411, 13.551], [2.262, 5.548, 16.666], [6.124, 9.314, 15.097], [4.418, 3.684, 18.225], [4.278, 2.135, 22.288], [4.302, 7.616, 18.192], [0.326, 0.381, 21.905], [4.331, 0.386, 20.323], [9.526, 2.134, 22.279], [2.915, 2.134, 20.808], [8.162, 5.632, 20.796], [9.525, 5.637, 22.275], [6.722, 9.128, 22.324], [6.222, 4.181, 17.578], [1.469, 2.133, 22.332], [5.577, 0.379, 21.908], [4.328, 3.882, 20.324], [3.053, 9.18, 18.742], [8.412, 7.439, 16.477], [7.047, 3.88, 20.517], [7.033, 8.965, 16.829], [5.575, 7.38, 21.902], [8.718, 5.637, 18.543], [5.576, 3.881, 21.909], [8.164, 2.132, 20.801], [8.49, 3.769, 16.506], [3.113, 7.548, 16.601], [1.798, 3.883, 20.518], [5.73, 1.894, 15.49], [0.566, 0.309, 15.144], [9.576, 7.381, 20.312], [7.048, 0.381, 20.514], [0.974, 4.266, 17.503], [6.023, 7.063, 17.316], [9.727, 3.694, 18.139], [0.323, 3.882, 21.907], [1.774, 9.225, 15.877], [2.912, 5.634, 20.802], [1.468, 5.635, 22.326], [9.58, 0.386, 20.317], [1.993, 5.539, 14.759], [4.326, 7.38, 20.318], [6.721, 2.129, 22.328], [4.081, 0.415, 18.217], [10.686, 1.874, 17.832], [3.038, 2.156, 18.691], [9.558, 0.345, 18.13], [8.335, 9.058, 18.65], [10.255, 9.607, 10.772], [0.571, 6.74, 16.973], [6.219, 5.375, 14.977], [0.323, 7.382, 21.899], [8.007, 0.365, 16.744], [1.795, 7.383, 20.507], [4.278, 9.13, 22.274], [8.162, 9.131, 20.794], [7.25, 5.573, 16.551], [8.301, 2.14, 18.694], [7.046, 7.382, 20.506], [1.47, 9.129, 22.324], [9.679, 7.481, 18.098], [9.527, 9.133, 22.269], [4.276, 5.635, 22.279], [3.479, 5.66, 18.579], [0.262, 9.32, 17.546], [4.967, 3.701, 15.031], [10.418, 6.266, 14.691], [1.953, 8.561, 13.104], [9.364, 9.87, 13.174], [7.14, 9.729, 13.456], [1.804, 2.519, 17.172], [5.53, 1.849, 18.192], [3.326, 0.281, 16.377], [3.94, 8.936, 11.418], [0.853, 8.203, 14.544], [0.971, 2.928, 10.411], [4.497, 6.991, 14.116]]}, "run_times": ["melt and quench of 2 cells with the learned potential PET-MAD, 64 runs (157 atoms): 3,296 to 5,521 s each on 4 vCPUs (AMD EPYC, Intel Xeon).", "r²SCAN relaxation, 126 runs (157 atoms): 100 to 691 s each on 16 vCPUs (AMD EPYC, Intel Xeon).", "HSE06 single point, 4 runs (157 atoms): 333 to 671 s each on 16 vCPUs (AMD EPYC, Intel Xeon)."]}